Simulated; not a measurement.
{"formula": "La4O3N2", "space_group": "C2/m", "property": "orbital make-up of the electronic states", "method": {"name": "r²SCAN, with Löwdin's projections of the states", "program": "our DFT code", "known_error": "In our tests on 61 crystals, our DFT code and VASP agreed within 0.05 eV on a centre and 1 point on a share nine times in ten, but another choice of orbitals often changes a share by 10 to 60% of itself, and typically moves a centre by 0.1 eV, or by 0.3 for an early metal's d and 0.7 for a metal's p."}, "notes": ["Our DFT code projects the states on free atoms' orbitals, made orthogonal by Löwdin's method, and our own script averages over energy, so counts and shares are approximate.", "A shell's centre is the mean energy of the middle 80% of its filled states, over all its element's atoms, and its marks are the means around their 10% and 90% points. Its count includes its share of the bonds, so a formally empty shell has one too.", "What a shell has below the lowest energy that is counted, as in the 2s bands of N, O and F, is left out, so its count can be short.", "Energies are from the valence-band top, and states are counted down to −12 eV. A shell may have gaps between its marks, so its centre is a mean and needn't be a level. Weight in a distant band can pull a mark far out, and the centre too.", "The shares of the highest filled and the lowest empty state are means over any states that are degenerate with them. Those within 0.3 eV can differ, since a flatter band nearby can outweigh that state.", "The rest of the states lies in shells that aren't named, such as most elements' outer s, or in no orbital, as between the atoms. Most metals' empty p shells aren't projected on, so their neighbours' counts and shares take in part of that weight.", "The d shell of La is wide enough to take in part of the neighbours' states, so its weight in the filled states can be too high.", "The f shell of La is empty in the free atom, so its count is mixed in from other states, and its weight in the filled states depends much on the projection.", "r²SCAN puts the empty f levels of La too low, so their share of the lowest empty states can be too high.", "The remaining notes are on the crystal's structure and ground state.", "The gap in r²SCAN is typically 20 to 30% too narrow, by our tests."], "structure": {"cell": {"a": 12.205, "b": 3.696, "c": 9.392, "beta": 124.7}, "sites": [["La", "4i", 0.2506, 0, 0.336], ["La", "4i", 0.4189, 0, 0.1158], ["O", "2a", 0, 0, 0], ["O", "4i", 0.1888, 0, 0.83], ["N", "4i", 0.3603, 0, 0.6423]], "relaxed_in": "r²SCAN", "starting_structure": "a calculated one from the Alexandria database"}, "values": {"filled_shells": {"La 5d": {"electrons_per_atom": 1.4, "centre_eV": -1.94, "lower_mark_eV": -6.0, "upper_mark_eV": -0.5}, "La 4f": {"electrons_per_atom": 0.2, "centre_eV": -1.21, "lower_mark_eV": -3.9, "upper_mark_eV": -0.2}, "O 2p": {"electrons_per_atom": 4.8, "centre_eV": -2.52, "lower_mark_eV": -3.2, "upper_mark_eV": -1.5}, "N 2p": {"electrons_per_atom": 3.8, "centre_eV": -0.66, "lower_mark_eV": -1.6, "upper_mark_eV": -0.2}}, "shares_within_0.3_eV_of_the_valence_band_top_percent": {"N 2p": 64, "La 5d": 12, "O 2p": 10, "La 4f": 7, "the rest": 7}, "shares_within_0.3_eV_of_the_conduction_band_bottom_percent": {"La 5d": 78, "La 4f": 7, "O 2p": 5, "N 2p": 3, "the rest": 7}, "shares_of_the_highest_filled_state_percent": {"N 2p": 62, "O 2p": 16, "La 4f": 9, "La 5d": 7, "the rest": 5}, "shares_of_the_lowest_empty_state_percent": {"La 5d": 78, "La 4f": 6, "O 2p": 5, "N 2p": 3, "the rest": 8}}, "ground_state": {"method": "r²SCAN", "program": "our DFT code", "energy_above_hull_meV_per_atom": 97, "magnetic_order": "none"}, "run_times": {"this_property": ["Our DFT code, r²SCAN single point with density of states (9 atoms, 8×8×8 k-mesh, 16×16×16 k-mesh for the density of states): 57 s on 16 vCPUs (AMD EPYC)."]}}